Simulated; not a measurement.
{"formula": "Sr2InTaO6", "space_group": "P2_1/c", "property": "point defect", "of": {"defect": "Sr vacancy"}, "method": {"name": "r²SCAN supercell at one k-point, searched from several starting structures in PBEsol, corrected for its size, and set against HSE06's band edges", "program": "VASP 6.6.1, with our DFT code for the band edges and the permittivity, and pydefect 0.10.1 for the correction", "known_error": "This sort of defect wasn't checked systematically, but donors' levels deeper than 0.1 eV were 0.4 eV from measured ones on average, and anion vacancies' 0.6 eV, and localised holes were up to 0.8 eV too deep; formation energies were 0.5 eV off for Schottky and Frenkel pairs, nearly all in halides, and a like calculation of neutral oxygen vacancies was 0.8 eV off."}, "notes": ["Charges from +4 to −2 were calculated, in a supercell of 80 atoms whose images lie 11.5 Å apart. There, at one mean-value k-point, away from Γ, VASP relaxed 66 defect structures with PBEsol, and then, with r²SCAN, the best at each charge that the defect held. A relaxation stops, often at its first step in the second functional, once it is predicted to gain under 4 meV more in the first or 8 meV in the second, and that gain is counted. One that runs out of steps may have up to 50 meV left. The size correction (after Kumagai and Oba) uses a static permittivity of 20 to 23 by axis.", "At a charge of 0 or above, the vacancy's holes can bond the anions around it in many ways. So further starting structures brought those anions together, or moved one towards the empty site. The most promising new structures, if any, were also relaxed in r²SCAN, and count where it finds them clearly lower. A still lower one isn't ruled out.", "The remaining notes are on the crystal's structure and ground state.", "In a wide-gap oxide of Ti, V, Nb, Ta, Mo or W, the gap in r²SCAN is typically 0 to 15% below the measured edge of absorption, by our tests."], "caution": "Some of these results are doubtful; see the notes after them.", "structure": {"cell": {"a": 5.735, "b": 5.766, "c": 9.933, "beta": 125.19}, "sites": [["Sr", "4e", 0.2555, 0.0292, 0.7496], ["In", "2a", 0, 0, 0], ["Ta", "2d", 0.5, 0, 0.5], ["O", "4e", 0.1913, 0.0158, 0.2606], ["O", "4e", 0.2623, 0.7064, 0.0352], ["O", "4e", 0.3327, 0.2264, 0.0375]], "relaxed_in": "r²SCAN", "starting_structure": "a measured one from the Crystallography Open Database"}, "values": {"host_band_gap_eV": 5.84, "stable_charges": null, "transition_levels": [{"charges": "+2/+1", "above_valence_band_eV": 0.67, "below_conduction_band_eV": 5.18}, {"charges": "+1/0", "above_valence_band_eV": null, "below_conduction_band_eV": null}, {"charges": "0/-1", "above_valence_band_eV": null, "below_conduction_band_eV": null}, {"charges": "-1/-2", "above_valence_band_eV": 1.33, "below_conduction_band_eV": 4.52, "kind": "hole localised at the defect"}], "formation_energy_with_fermi_level_at_valence_band_top_eV": {"+4": null, "+2": 2.49, "+1": 3.16, "0": null, "-1": 4.88, "-2": 6.21}, "formation_energy_with_fermi_level_in_mid_gap_eV": 0.36, "growth_for_these_energies": {"favours_the_defect": "most", "chemical_potentials_from_elements_at_0_K_eV": {"Sr": -5.72}, "in_equilibrium_with": ["O₂ gas at 1000 K and 1 bar", "solid In₂O₃ from the Materials Project", "solid Sr₂Ta₂O₇ from the Materials Project"]}, "opposite_growth": {"chemical_potentials_from_elements_at_0_K_eV": {"Sr": -2.53}, "in_equilibrium_with": ["elemental In", "solid SrO from the Materials Project", "solid Sr₆Ta₂O₁₁ (structure by analogy)"], "adds_to_formation_energy_eV": 3.2}, "unpaired_electrons": {"+2": 2, "+1": 1, "0": 0, "-1": 1, "-2": 0}, "capture_of_a_carrier": {"charge_before": -1, "captures": "electron", "zero_phonon_line_eV": 4.52, "relaxation_energy_eV": 1.29, "mean_phonon_energy_meV": 48, "huang_rhys_factor": 27.2, "classical_barrier_to_nonradiative_capture_eV": 2.01, "emission_peak_if_radiative_eV": 3.23, "emission_width_at_300_K_eV": 0.69}}, "ground_state": {"method": "r²SCAN", "program": "our DFT code", "energy_above_hull_meV_per_atom": 0, "magnetic_order": "none"}, "notes_on_the_results": {"notes": ["Aligned by the mean electrostatic potential, HSE06's valence-band top lies 0.76 eV below r²SCAN's, and its conduction-band bottom 0.31 eV above r²SCAN's, whose gap is 4.78 eV with the supercell's settings. These values leave out spin–orbit coupling, which narrows the ground state's gap by 0.03 eV. Unless it is said below, a deep level stays put while those edges move, so its depth changes by that edge's shift.", "The charges' crossing (+1/−2) lies 1.02 eV above the valence-band top. At the level (−1/−2) the hole is localised on a single O (one with 1 In, 3 Sr and 1 Ta neighbours). Its energy is taken from the orbital that it empties, in the distorted cell with that orbital filled, since r²SCAN would spread it out, and moves with the valence-band top from r²SCAN to HSE06.", "At a charge of −2, its 8 nearest O (at first 2.52 to 2.86 Å away) move about 0.15 Å outwards. At a charge of +1, with one unpaired electron and 91% of the atoms' spin on two O, one O atom nearby moves 1.1 Å, and then has 1 O at 1.34 Å, while one other O atom moves 1.0 Å. At a charge of +2, with two unpaired electrons and 90% of the atoms' spin on two O, one O atom nearby moves 2.1 Å, into the empty site, and then has 1 O at 1.24 Å. At a charge of −1 the defect has the localised hole. 79% of its orbital is on one O, with 7% on another O nearby. The first O's bond to Ta, of 1.94 Å, lengthens by 0.23 Å, its bond to In, of 2.12 Å, lengthens by 0.06 Å, and its 3 bonds to Sr, of 2.70 to 3.23 Å, change by between −0.01 and +0.14 Å.", "At a charge of 0 it or the atoms near it can rearrange, but the best such structure that was found misses being stable by 0.36 eV where it comes nearest: one O atom nearby moves 1.3 Å, and then has 1 O at 1.51 Å.", "At a charge of −1 the defect can capture an electron from the conduction-band bottom, which frees 4.52 eV. The atoms then move, by 3.4 amu^½ Å in mass-weighted distance, and give 1.29 eV to phonons, so the emission peaks at 3.23 eV. Of that relaxation, 0.36 eV is the correction for the cell's size, mostly for the ions' polarisation beyond it. The motion and its forces are only those within the cell. By the forces that set off that motion, the phonons' mean energy is 48 meV, and so the Huang–Rhys factor is 27. That makes the band 0.58 eV wide at half its height in the cold, and 0.69 eV at 300 K. The two states' parabolas cross 2.0 eV up, which is the classical barrier to capture without light. Any error in HSE06's gap passes into these energies. Stiff modes rule the phonons' mean energy, so the Huang–Rhys factor is a lower bound. The electron is taken from its band's edge, though by this method it first traps itself in this crystal, by 0.45 eV, which would lower the zero-phonon line by as much. In our tests in GaN, this method's emission peaks were 0.15 to 0.9 eV too low.", "Where this defect's charge is +4, +2 or +1, an atom has left its site, or a carrier lies some way off, so the defect has no clear centre. The size correction's point charge is then put at whichever of several places, among the defect's parts, makes the correction largest. One point charge describes so extended a defect only roughly, so those energies and their levels are less sure.", "The closed shell at a charge of 0 came out unstable beside a stable open one, from whose structure it wasn't started. So a lower form or spin of it may have been missed, and its energy and levels aren't settled. With the Fermi level at the conduction-band bottom, In on Sr's site and a distant vacancy of In together cost 2.0 eV less, so there this vacancy may turn into such a pair. By this method a hole also traps itself in the perfect crystal, by 0.59 eV, so no more than the rest of its depth binds it to the defect.", "These numbers aren't settled, and are only for information. The charges that came out stable are +2, +1, −1 and −2. With the Fermi level at the valence-band top, the formation energy came out at 4.38 eV at a charge of 0. Counted from the valence-band top, the runs put the level (+1/−1) at 0.86 eV.", "O₂ is taken as no richer than at 1000 K and 1 bar, and all else is at 0 K. With the Fermi level less than 2.74 eV below the conduction-band bottom its energy is below zero, so it would form until it had pushed the Fermi level back.", "At a charge of +4, where it isn't stable, the last carriers may be the band's own, which only so small a cell holds near the defect. The level (+2/+1) lies inside r²SCAN's own valence band, and would leave the gap if it moved with that edge to HSE06's. By this method, the last hole at a charge of +2 is bound hardly more deeply, if at all, than one that traps itself in the perfect crystal, which gains 0.59 eV with its self-interaction avoided. So it may belong or pass to the host, and that charge may not be stable. Each charge's spin was chosen at a k-point that splits degenerate levels, and in PBEsol unless another came close there, so a higher one may be the true one. Only the nearest neighbours are listed, so longer bonds may be left out. In such a compound of Ta, HSE06's gap may be too wide as well as too narrow, and the levels' depths err with it. The edges' error also passes into the formation energies of charged states, and of those with a shallow or localised carrier.", "Separate calculations, on this crystal or similar ones, suggest that, at a charge of +4, the vacancy may have a lower structure than this search found, in which an atom of another element has left its own site for the empty one. So the values that this is estimated to change most aren't given, and others may be off by some tenths of an eV. The other values and notes are for the structures that were found, which may persist behind a barrier that wasn't calculated."]}, "run_times": {"this_property": ["Our DFT code, r²SCAN single point (20 atoms, 36 k-points): 16 s on 4 vCPUs (Intel Xeon).", "Our DFT code, HSE06 single point with band energies (20 atoms, 24 k-points, bands at 6 k-points): 62 s on 16 vCPUs (AMD EPYC).", "Our DFT code, r²SCAN single point with band energies (20 atoms, 64 k-points, bands at 4 k-points): 21 s on 4 vCPUs (Intel Xeon).", "Our DFT code, r²SCAN DFPT Γ-point phonons, permittivity and Born charges with their ground state (20 atoms, 36 k-points, further k-points of its own for the field's response): 56 s on 16 vCPUs (AMD EPYC).", "pydefect, finite-size charge corrections, 58 runs: 1 to 3 s each on 4 vCPUs, summing to 1.8 min.", "Its runs, timed or not, include those on the perfect crystal, and any on an element, but not those behind its hull of competing phases."]}}